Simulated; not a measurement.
{"formula": "Tl2BiP2S7", "space_group": "C2/c", "property": "effective masses", "method": {"name": "r²SCAN+rVV10 without spin–orbit coupling or phonons, as the bare bands' conductivity masses, averaged over each edge's carriers at 300 K", "program": "The DFT code and BoltzTraP2 26.3.1", "known_error": "Without spin–orbit coupling, masses in compounds of Tl, Pb, Bi, Po or At can be far off, and in our tests on two lead chalcogenides were about four times the measured ones or more."}, "notes": ["A carrier's mass is the harmonic mean over directions.", "The distance to the next band is the least at one k-point, among the states within 0.1 eV of the edge.", "Spin–orbit coupling on its heavy atoms can change the masses markedly.", "Coordinates of k are in the reciprocal axes of the conventional cell.", "The remaining notes are on the crystal's structure and ground state.", "Without spin–orbit coupling, the gap in r²SCAN+rVV10 of a compound of Pb, Bi or Po can be far wider than the real one, as it is in PbTe and Bi₂Te₃.", "With spin–orbit coupling a gap in r²SCAN+rVV10 is usually too narrow, so it needn't be nearer the real one than the gap without."], "caution": "The crystal's structure or ground state is in some doubt; see the notes after the results.", "structure": {"cell": {"a": 23.042, "b": 6.69, "c": 18.422, "beta": 121.01}, "sites": [["Tl", "8f", 0.0095, 0.0288, 0.3831], ["Tl", "8f", 0.1799, 0.4966, 0.5258], ["Bi", "8f", 0.1616, 0.4525, 0.7452], ["P", "8f", 0.049, 0.4773, 0.811], ["P", "8f", 0.163, 0.0065, 0.1351], ["S", "8f", 0.0256, 0.48, 0.9006], ["S", "8f", 0.098, 0.2237, 0.8095], ["S", "8f", 0.0986, 0.2301, 0.5842], ["S", "8f", 0.1013, 0.2804, 0.308], ["S", "8f", 0.1051, 0.257, 0.1005], ["S", "8f", 0.218, 0.032, 0.765], ["S", "8f", 0.2288, 0.0124, 0.0911]], "relaxed_in": "r²SCAN+rVV10", "starting_structure": "a measured one from the Crystallography Open Database"}, "values": {"electron_mass_mₑ": 1.4, "electron_masses_by_direction_mₑ": {"along b": 0.86, "at 5° from the normal to the bc plane": 1.6, "at 5° from c": 3.0}, "electron_density_of_states_mass_mₑ": 2.1, "effective_density_of_conduction_states_at_300_K_per_cm3": 7.6e+19, "conduction_bottom_at": "near k = (0.31, 0, −0.38)", "distance_to_the_next_conduction_band_eV": 0.0, "hole_mass_mₑ": 2.9, "hole_masses_by_direction_mₑ": {"along c": 1.3, "along b": 4.3, "normal to the bc plane": 26}, "hole_density_of_states_mass_mₑ": 5.1, "effective_density_of_valence_states_at_300_K_per_cm3": 2.9e+20, "valence_top_at": "near k = (0, 0.33, 0)", "distance_to_the_next_valence_band_eV": 0.0}, "ground_state": {"method": "r²SCAN+rVV10", "program": "dft", "energy_above_hull_meV_per_atom": 0, "magnetic_order": "none"}, "notes_on_the_results": {"notes": ["The remaining notes are on the crystal's structure and ground state.", "The ground state's band edges weren't searched for again with spin–orbit coupling, so its gap with that may be too wide."]}, "run_times": {"this_property": ["r²SCAN+rVV10 single point with band energies, 7 runs (48 atoms, 10 k-points): from 14 s (bands at 2 k-points) to 3.1 min (bands at 247 k-points) on 16 vCPUs (AMD EPYC), summing to 13 min.", "BoltzTraP2, band interpolation and Boltzmann transport (48 atoms, 17 bands, 490 irreducible k-points): 19 s on 4 vCPUs (AMD EPYC).", "Together these used 3.4 vCPU-hours."]}}